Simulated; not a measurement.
{"formula": "Cs3Tl2NpSe6", "space_group": "C2/m", "property": "magnetic ground state among collinear orders", "method": {"name": "r²SCAN+rVV10", "program": "dft", "known_error": "On compounds of Ce, Yb and the actinides in our tests, it told rightly whether a magnet has a net moment or is an antiferromagnet in 29 of 41, and gave moments to 30 of 43 that have no magnetic order."}, "notes": ["The moments are spins alone, and a site's is that within a sphere whose radius is about 0.4 of its atom's shortest bond.", "The values with spin–orbit coupling rest on a further run, with no atom moved and the spins started along c. All the others leave it out. A small change in an actinide's spin doesn't show that the coupling matters little.", "The polarisation is averaged over about 0.1 eV.", "A partly filled 5f shell has several states in r²SCAN, and a calculation can end in one that is up to 0.1 eV per atom above the lowest, with another gap and another ranking of the magnetic orders.", "The moments on neptunium are the spins alone, without the orbital moment, which opposes the spin and is usually as large or larger. The real moments on neptunium, and their order, may be quite different, or they may vanish.", "r²SCAN puts the filled 5f levels of neptunium too high and the empty ones too low, which can close a gap, and then makes its magnetic order and spin polarisation unreliable.", "r²SCAN+rVV10 can give a metal moments that are too large, or that the real one lacks, and can choose the wrong order."], "caution": "Some of these results are doubtful; see the notes after them.", "values": {"magnetic_order": "ferromagnetic", "kind_of_order_is_decided_in_this_method": false, "net_moment_μB_per_formula_unit": 3.36, "magnetisation_T": 0.099, "site_moments_μB": {"Tl": 0.05, "Np": 3.08}, "spin_polarisation_at_fermi_level_percent": 12, "with_spin_orbit": {"sizes_of_spin_moments_μB": {"Np": 2.91}, "net_spin_moment_μB_per_formula_unit": 3.2}, "without_it_on_the_same_k_points": {"sizes_of_spin_moments_μB": {"Np": 3.09}, "net_spin_moment_μB_per_formula_unit": 3.37}, "list_of_orders_from_another_structure_or_filling": [{"order": "spins opposed in 2/3 of the Np–Np pairs at 7.49 Å and all at 8.58 Å", "energy_meV_per_magnetic_atom": -108}, {"order": "spins opposed in 2/3 of the Np–Np pairs at 7.49 Å and none at 8.58 Å", "energy_meV_per_magnetic_atom": -108}, {"order": "spins opposed in none of the Np–Np pairs at 7.49 Å and all at 8.58 Å", "energy_meV_per_magnetic_atom": -0.9}, {"order": "parallel spins", "energy_meV_per_magnetic_atom": 0}]}, "structure": {"cell": {"a": 7.397, "b": 12.847, "c": 8.649, "beta": 106.22}, "sites": [["Cs", "2a", 0, 0, 0], ["Cs", "4g", 0, 0.3251, 0], ["Tl", "4h", 0, 0.1647, 0.5], ["Np", "2d", 0, 0.5, 0.5], ["Se", "4i", 0.2468, 0, 0.6937], ["Se", "8j", 0.2231, 0.3401, 0.6874]], "relaxed_in": "r²SCAN+rVV10", "starting_structure": "a calculated one from the Alexandria database"}, "ground_state": {"method": "r²SCAN+rVV10", "program": "dft", "energy_above_hull_meV_per_atom": 93}, "notes_on_the_results": {"notes": ["By their coarse meshes of k-points, the list's energies can be several meV off.", "The magnetic order is undecided, since an order that lay near or below parallel spins in rougher runs has no final run on this structure. The values are for the lowest that has one.", "This is the lowest state found from ten collinear starts. The list's distances and energies, per Np, are from rougher runs with fewer k-points, on the structure to which parallel spins first relaxed. With the two compared states relaxed and with the full k-points, the best other state (spins opposed in 2/3 of the pairs at 7.49 Å and none at 8.58 Å) lies 7.9 meV per Np higher. The list leaves out further states, from −102 up.", "Parallel spins gain 170 meV per Np by a distortion that changes the crystal's symmetry, to which an opposed order led. Much of that gain may come from another filling of the f orbitals, and not from the atoms' moves.", "Another order, which lay 0.9 meV per Np below parallel spins in the rougher runs, has no final run on this state's structure. So their lead may be smaller.", "The list is from before parallel spins gained 170 meV per Np, so its differences hold much of that gain, and aren't couplings of the spins."]}}